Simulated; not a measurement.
{"formula": "Cs2PdCl4", "space_group": "P4/mmm", "property": "infrared spectrum", "method": {"name": "r²SCAN+rVV10, from the harmonic vibrations at Γ and the Born charges, with the response to a field in r²SCAN", "program": "dft", "known_error": "In our tests of r²SCAN on 200 measured infrared and Raman lines of 41 crystals, half of the frequencies were within 1.6% and nine in ten within 7%, soft ones worst, but no intensity was compared with a measurement."}, "notes": ["Only a few kinds of bond are examined in naming a mode's motion, so it may also stretch others.", "The lines are at their harmonic, transverse frequencies. Stability away from Γ wasn't calculated. Intensities are areas, averaged over directions and for a mole of the formula as it's written. A relative one has the largest as 100, and is null where symmetry forbids the line. Brackets give the direction of the field that is absorbed. Only the main shares of the kinetic energy are given.", "The remaining notes are on the crystal's structure and ground state.", "In our tests on compounds of Rh, Ir, Pd, Pt or Au with oxygen or a halogen, the gap in r²SCAN+rVV10 was typically 30 to 50% narrower than HSE06's, which may itself be too wide."], "structure": {"cell": {"a": 7.395, "c": 4.604}, "sites": [["Cs", "2e", 0, 0.5, 0.5], ["Pd", "1a", 0, 0, 0], ["Cl", "4j", 0.2218, 0.2218, 0]], "relaxed_in": "r²SCAN+rVV10", "starting_structure": "a measured one from the Crystallography Open Database"}, "values": {"infrared_active_lines": 6, "strongest_line_cm-1": 315, "its_intensity_km_per_mol": 180, "total_intensity_km_per_mol": 360, "highest_polar_longitudinal_frequency_cm-1": 326, "lines": [{"frequency_cm-1": 59, "symmetry": "Eu (⊥ c)", "relative_intensity": 3, "raman_active": false, "kinetic_energy": "Cs 83%"}, {"frequency_cm-1": 64, "symmetry": "B2u", "relative_intensity": null, "raman_active": false, "kinetic_energy": "Cs 100%"}, {"frequency_cm-1": 71, "symmetry": "Eu (⊥ c)", "relative_intensity": 42, "raman_active": false, "kinetic_energy": "Cs 62%, Pd 20%, Cl 18%"}, {"frequency_cm-1": 83, "symmetry": "A2u (∥ c)", "relative_intensity": 21, "raman_active": false, "kinetic_energy": "Pd 47%, Cs 44%"}, {"frequency_cm-1": 96, "symmetry": "Eg", "relative_intensity": null, "raman_active": true, "kinetic_energy": "Cl 100%", "motion": "turns PdCl₄ groups"}, {"frequency_cm-1": 110, "symmetry": "A2g", "relative_intensity": null, "raman_active": false, "kinetic_energy": "Cl 100%", "motion": "turns PdCl₄ groups"}, {"frequency_cm-1": 119, "symmetry": "B1u", "relative_intensity": null, "raman_active": false, "kinetic_energy": "Cl 100%", "motion": "bends PdCl₄ groups"}, {"frequency_cm-1": 158, "symmetry": "A2u (∥ c)", "relative_intensity": 26, "raman_active": false, "kinetic_energy": "Cl 63%, Pd 33%", "motion": "bends PdCl₄ groups"}, {"frequency_cm-1": 183, "symmetry": "Eu (⊥ c)", "relative_intensity": 8, "raman_active": false, "kinetic_energy": "Cl 92%", "motion": "bends PdCl₄ groups"}, {"frequency_cm-1": 192, "symmetry": "B1g", "relative_intensity": null, "raman_active": true, "kinetic_energy": "Cl 100%", "motion": "bends PdCl₄ groups"}, {"frequency_cm-1": 263, "symmetry": "B2g", "relative_intensity": null, "raman_active": true, "kinetic_energy": "Cl 100%", "motion": "stretches Pd–Cl antisymmetrically"}, {"frequency_cm-1": 295, "symmetry": "A1g", "relative_intensity": null, "raman_active": true, "kinetic_energy": "Cl 100%", "motion": "stretches Pd–Cl symmetrically"}, {"frequency_cm-1": 315, "symmetry": "Eu (⊥ c)", "relative_intensity": 100, "raman_active": false, "kinetic_energy": "Cl 55%, Pd 45%", "motion": "stretches Pd–Cl antisymmetrically"}]}, "ground_state": {"method": "r²SCAN+rVV10", "program": "dft", "energy_above_hull_meV_per_atom": 8, "magnetic_order": "none"}, "notes_on_the_results": {"notes": ["By symmetry, the optical modes are A1g + B1g + B2g + Eg, seen in Raman spectra alone; 2A2u + 4Eu, seen in infrared spectra alone; and A2g + B1u + B2u, seen in neither.", "The Born charges, as means over directions and each element's atoms, are 1.28 for Cs, 0.78 for Pd and −0.83 for Cl. A line's dipole needn't follow from the mean Born charges, since their principal values run from 0.73 to 1.65 for Cs, from −0.09 to 1.22 for Pd and from −1.21 to −0.58 for Cl.", "The remaining notes are on the crystal's structure and ground state.", "The crystal's relaxation began in space group Cmcm with 14 atoms in the primitive cell, and ended within 0.03 Å of the higher symmetry of space group P4/mmm."]}, "run_times": {"this_property": ["r²SCAN+rVV10 finite-difference Γ-point phonons with their ground state (7 atoms, 54 k-points): 16 s on 16 vCPUs (Intel Xeon).", "r²SCAN DFPT permittivity and Born charges with their ground state (7 atoms, 54 k-points, further k-points of its own for the field's response): 10 s on 4 vCPUs (AMD EPYC).", "Together these used 4.9 vCPU-minutes."]}}